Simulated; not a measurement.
{"formula": "VBr3", "space_group": "C2/c", "property": "a calculation that gave no result", "of": {"calculation": "magnetocrystalline anisotropy", "settings": {"functional": "r2SCAN", "self-consistent": false}}, "method": {"name": "magnetocrystalline anisotropy, for the crystal as relaxed in r²SCAN+U+rVV10 (U = 1 eV on V)", "program": "dft"}, "notes": ["The remaining notes are on the crystal's structure and ground state.", "In our tests on five chlorides and bromides, the gap in r²SCAN with a U was up to 1.5 eV too narrow.", "r²SCAN+U+rVV10 can choose the wrong magnetic order, or give one to a crystal that really has none.", "With a U, an order of the d orbitals can distort a crystal far more than it really does."], "caution": "The crystal's structure or ground state is in some doubt; see the notes after the results.", "structure": {"cell": {"a": 11.264, "b": 6.489, "c": 6.193, "beta": 90.92}, "sites": [["V", "4a", 0, 0, 0], ["Br", "4e", 0, 0.31, 0.25], ["Br", "8f", 0.155, 0.1555, 0.7453]], "relaxed_in": "r²SCAN+U+rVV10 (U = 1 eV on V)", "starting_structure": "a calculated one from the Alexandria database"}, "ground_state": {"method": "r²SCAN+U+rVV10", "program": "dft", "energy_above_hull_meV_per_atom": 30, "magnetic_order": "antiferromagnetic"}, "notes_on_the_results": {"notes": ["The anisotropy is not settled, since the spins' response to spin–orbit coupling comes out unstable. An unstable response may be the method's fault, or the calculated collinear order may be no minimum.", "The remaining notes are on the crystal's structure and ground state.", "The crystal's relaxation began in space group P6_3/mcm with 8 atoms in the primitive cell, and didn't keep that symmetry.", "The crystal lies 30 meV per atom above another structure of this formula, one built by analogy with a form of CrBr₃, in space group P-1."]}, "run_times": {"this_calculation": ["r²SCAN single point with force-theorem magnetic anisotropy, stopped by an error, 3 runs (16 atoms, 24 k-points, spin-polarised): 50 s to 2.1 min each on 16 vCPUs, summing to 4.1 min."]}}